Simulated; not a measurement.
{"formula": "MnSn2", "space_group": "I4/mcm", "property": "core-level shift in X-ray photoemission", "of": {"line": "Sn 3d", "reference": "white tin, in space group 141"}, "method": {"name": "r²SCAN without spin–orbit coupling, with a core electron lifted to the Fermi level on one atom in a supercell of 48 atoms, and the valence electrons relaxed (ΔSCF). Our own script subtracts the reference crystal's result", "program": "VASP 6.6.1", "known_error": "Our only tests on magnets were ten lines of Fe, Co, Ni, NiO, Co₃Sn₂S₂, CuBi₂O₄ and VN (to which r²SCAN gives moments), of which divalent Cu's lay 1.5 eV below the measured one, and the others from 0.7 below to 0.4 above, while in ionic oxides without moments most lines were about 1 eV too high."}, "notes": ["A positive shift is a higher binding energy than the reference's. The initial-state part is from the level's depth in the ground state, and the screening part is positive where the hole is screened less well than in the reference. Satellites, vibrations and surfaces are left out.", "The level's depth is from the crystal's own cell, and the screening part from two runs of the supercell with the same settings, with the hole and without. There the hole's atom is a species of its own, and the others may have softer PAW files.", "The reference was calculated at its measured structure.", "The remaining notes are on the crystal's structure and ground state.", "r²SCAN puts grey tin, the reference for Sn, about 0.1 eV per atom too far below white tin, the metal (against the real difference in Mehl et al., arXiv:2010.07168). So a metal's formation energy can be about 0.1 eV too high for each Sn atom, as our fit to measured intermetallics also finds, with a wide scatter. That changes its energy above the hull only where elemental Sn is a competing phase.", "r²SCAN can give a metal moments that are too large, or that the real one lacks, and can choose the wrong order.", "r²SCAN's large moments on Mn made several metals' volumes over 5% too large in our tests."], "caution": "The crystal's structure or ground state is in some doubt; see the notes after the results.", "values": {"binding_energy_from_the_fermi_level_eV": 484.9, "binding_energy_shift_eV": 0.0, "initial_state_part_eV": -0.12, "screening_part_eV": 0.12, "counted_from": "the Fermi level", "reference_counted_from": "the Fermi level"}, "structure": {"cell": {"a": 6.733, "c": 5.577}, "sites": [["Mn", "4a", 0, 0, 0.25], ["Sn", "8h", 0.1656, 0.6656, 0]], "relaxed_in": "r²SCAN", "starting_structure": "a measured one from the Crystallography Open Database"}, "ground_state": {"method": "r²SCAN", "program": "our DFT code", "energy_above_hull_meV_per_atom": 49, "magnetic_order": "antiferromagnetic"}, "notes_on_the_results": {"notes": ["The spins were started in the crystal's antiferromagnetic order. The reference, white tin, is calculated with no moments allowed, so any shift includes what the moments themselves do.", "The remaining notes are on the crystal's structure and ground state.", "Its volume ends 6% larger than in the measured structure from which it began, which is beyond the usual error.", "In its magnetic order, a distortion shifts atoms by up to 0.03 Å, which is averaged out in the structure that is given."]}, "run_times": {"this_property": ["VASP, r²SCAN ground state with its core levels, 2 runs: 51 s (2 atoms, 4,320 k-points) and 55 min (24 atoms, 192 k-points, spin-polarised) on 16 vCPUs (AMD EPYC).", "VASP, r²SCAN ΔSCF core-level binding energy from a ground state and a core-hole run, 2 runs: 2.8 min (32 atoms, 3×3×3 k-mesh) and 25 min (48 atoms, 36 k-points, spin-polarised) on 16 vCPUs (AMD EPYC).", "Together these used 22 vCPU-hours.", "Its runs, timed or not, include those on its reference."]}}